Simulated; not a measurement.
{"material": "amorphous Nd₀.₇P₀.₃O₁.₈ on GaN", "family": "amorphous insulators on GaN and silicon carbide", "design": {"channel": "GaN", "host": "Nd", "guest": "P", "share": 0.3, "nitrogen": 0}, "what": "one cell of amorphous Nd₀.₇P₀.₃O₁.₈", "formula": "Nd25O65P11", "method": "Quenched from the melt with the learned potential PET-MAD, which also gave the vibrations, and relaxed with its cell in r²SCAN (our DFT code). The gap with vibrations is from one snapshot, so its difference from the gap at rest is noisy. A gap is at Γ. It passes over one filled level for every 20 anions, and up to as many empty ones that are spread over fewer than ten atoms. The optical permittivity is from r²SCAN in VASP.", "check_against_measurements": {"summary": "Barriers for holes were compared with 18 photoemission values from three groups, mostly of simple oxides on GaN. A change of insulator within one group's values was 0.63 eV off, against 1.03 eV for predicting no change, but among the metal oxides alone it was hardly better than predicting no change. Barriers for electrons failed the same check (1.6 eV off, no better than no change), and oxynitrides, the interface's own dipole and the other properties are unchecked.", "properties": {"barrier for holes": {"bar": "missed, with an error in a change of 0.63 eV, where 0.5 was allowed and predicting no change gives 1.03", "least_change_taken_as_resolved": "0.65 eV"}}, "failed": {"barrier for electrons": "an error in a change of 1.63 eV, against a bar of 0.50 and 1.60 for predicting no change"}}, "known_limit": "Against 12 measured cases on GaN and SiC, ten of this method's conduction edges were within about 0.8 eV, as often high as low. MgO's was about 3 eV too low, and that of an oxide of Al and Ti 1.5 eV too high. So a change in the barrier for electrons between insulators was no better than predicting none. Where our DFT code holds a lanthanide's 4f shell in the core, it uses pslibrary's PAW files with an added f projector. That projector was set by agreement with VASP, so a repeat in VASP isn't wholly independent.", "caveats": ["The learned potential treated Nd as La. DFT has Nd with its 4f shell in the core, so the edges leave out any 4f levels.", "By our own rule, a cell is partly crystallised if its cations' strongest Bragg peak is over half a perfect crystal's. Glassy ones have 0.15 to 0.4 of it, and some lie between.", "The hybrid's gaps of these glasses can miss those of real films by about 2 eV either way. Silica's is 9.9 eV against a measured 8.9 (Afanas'ev and Stesmans, 2000), and MgO's barriers on GaN are 2.3 eV for holes and 0.1 for electrons, against a measured 1.2 and 2.8 (Supardan and colleagues, 2019)."], "quench_ps": 13.8, "partly_crystallised": false, "density_g_cm3": 5.561, "optical_permittivity_zz": 3.387, "gap_ev": {"r2scan": 4.587, "hse06": 5.615, "dielectric_dependent_pbe0": 6.779, "dielectric_dependent_pbe0_with_vibrations": 6.432}, "cations": {"Nd": {"anions_around": 7.36, "median_bond_angstrom": 2.459}, "P": {"anions_around": 4.0, "median_bond_angstrom": 1.544}}, "largest_force_left_ev_angstrom": 0.064, "structure_from_learned_potential": {"lattice_angstrom": [[11.603, 0.0, 0.0], [0.0, 11.603, 0.0], [0.0, 0.0, 11.603]], "sites_fractional": [["Nd", 0.4818, 0.8088, 0.47], ["P", 0.7738, 0.4993, 0.0682], ["Nd", 0.7063, 0.0326, 0.5751], ["O", 0.2129, 0.6645, 0.3809], ["P", 0.8278, 0.2316, 0.7343], ["O", 0.5452, 0.0087, 0.3113], ["O", 0.7321, 0.6393, 0.792], ["Nd", 0.3764, 0.4157, 0.0103], ["O", 0.6288, 0.8501, 0.6013], ["O", 0.4262, 0.7303, 0.9919], ["O", 0.2757, 0.457, 0.3971], ["Nd", 0.6835, 0.4459, 0.8176], ["O", 0.3863, 0.6112, 0.5026], ["O", 0.2135, 0.5178, 0.1011], ["O", 0.0711, 0.9057, 0.4837], ["Nd", 0.7785, 0.298, 0.3386], ["O", 0.0724, 0.6771, 0.128], ["Nd", 0.6016, 0.6746, 0.1606], ["Nd", 0.742, 0.9493, 0.2223], ["Nd", 0.9205, 0.6818, 0.876], ["O", 0.3252, 0.302, 0.6224], ["P", 0.2663, 0.574, 0.4595], ["O", 0.7666, 0.4698, 0.1987], ["O", 0.0626, 0.0623, 0.954], ["O", 0.1509, 0.964, 0.704], ["O", 0.6965, 0.2458, 0.7163], ["O", 0.5801, 0.4693, 0.6183], ["P", 0.3756, 0.698, 0.8732], ["Nd", 0.6205, 0.8453, 0.8374], ["O", 0.7482, 0.7506, 0.2707], ["P", 0.967, 0.8398, 0.4353], ["Nd", 0.1131, 0.3515, 0.3024], ["Nd", 0.5281, 0.151, 0.8393], ["O", 0.6252, 0.4425, 0.4063], ["O", 0.4529, 0.9686, 0.901], ["O", 0.9678, 0.7114, 0.4661], ["Nd", 0.0579, 0.9052, 0.0885], ["Nd", 0.966, 0.9993, 0.7874], ["O", 0.0319, 0.8399, 0.906], ["Nd", 0.9937, 0.0781, 0.3408], ["O", 0.4555, 0.7843, 0.2549], ["O", 0.1427, 0.2748, 0.0532], ["Nd", 0.9956, 0.4665, 0.6003], ["O", 0.5019, 0.0492, 0.5165], ["O", 0.0563, 0.5442, 0.9521], ["O", 0.8779, 0.3542, 0.7293], ["O", 0.6454, 0.0242, 0.765], ["P", 0.2285, 0.1949, 0.1151], ["Nd", 0.2482, 0.0805, 0.5452], ["O", 0.9523, 0.2506, 0.2503], ["O", 0.8568, 0.8941, 0.4856], ["O", 0.2594, 0.356, 0.8206], ["O", 0.4711, 0.693, 0.7803], ["O", 0.1938, 0.5576, 0.5715], ["P", 0.6275, 0.2268, 0.0797], ["O", 0.1607, 0.1096, 0.1904], ["O", 0.1336, 0.2276, 0.69], ["Nd", 0.9076, 0.6214, 0.2776], ["Nd", 0.4488, 0.37, 0.313], ["O", 0.972, 0.4545, 0.404], ["O", 0.7798, 0.5063, 0.5472], ["O", 0.982, 0.6375, 0.6899], ["O", 0.298, 0.2849, 0.19], ["O", 0.3246, 0.5754, 0.8815], ["O", 0.6316, 0.8564, 0.071], ["O", 0.3777, 0.1437, 0.3695], ["O", 0.5368, 0.3035, 0.139], ["Nd", 0.9432, 0.2124, 0.0434], ["O", 0.7381, 0.2189, 0.1516], ["Nd", 0.25, 0.9819, 0.883], ["Nd", 0.4478, 0.9511, 0.1087], ["O", 0.0123, 0.4766, 0.1584], ["Nd", 0.7879, 0.7221, 0.6118], ["O", 0.7999, 0.105, 0.3828], ["Nd", 0.2945, 0.6934, 0.1835], ["O", 0.5797, 0.2107, 0.3895], ["O", 0.9047, 0.0274, 0.144], ["O", 0.1255, 0.1877, 0.4329], ["P", 0.6503, 0.5141, 0.515], ["O", 0.491, 0.3958, 0.8394], ["O", 0.8376, 0.416, 0.9904], ["P", 0.5006, 0.1039, 0.3944], ["O", 0.6249, 0.6412, 0.4907], ["O", 0.828, 0.8548, 0.7654], ["O", 0.651, 0.2724, 0.9588], ["O", 0.9697, 0.8527, 0.3023], ["O", 0.8279, 0.6223, 0.0684], ["O", 0.8747, 0.1488, 0.6411], ["O", 0.2797, 0.7785, 0.8275], ["Nd", 0.3893, 0.4866, 0.6977], ["O", 0.3158, 0.1359, 0.0347], ["O", 0.5807, 0.1041, 0.0618], ["Nd", 0.1699, 0.7807, 0.633], ["O", 0.3193, 0.1482, 0.7669], ["O", 0.4355, 0.5275, 0.1826], ["O", 0.3127, 0.8762, 0.5406], ["P", 0.0866, 0.5509, 0.0773], ["O", 0.6498, 0.5155, 0.0209], ["O", 0.2571, 0.8783, 0.0913], ["P", 0.2535, 0.2614, 0.7296], ["O", 0.8594, 0.1764, 0.8511]]}, "structure_after_r2scan": {"lattice_angstrom": [[11.877, 0.114, 0.233], [0.114, 11.319, 0.303], [0.233, 0.303, 11.089]], "sites_fractional": [["Nd", 0.4754, 0.801, 0.471], ["P", 0.772, 0.501, 0.0759], ["Nd", 0.7231, 0.9999, 0.5749], ["O", 0.2261, 0.6722, 0.3817], ["P", 0.8295, 0.2371, 0.7214], ["O", 0.5612, 0.9842, 0.3902], ["O", 0.7365, 0.6324, 0.8003], ["Nd", 0.3722, 0.4063, 0.0124], ["O", 0.6334, 0.8214, 0.5973], ["O", 0.4297, 0.739, 0.9895], ["O", 0.2495, 0.4505, 0.4055], ["Nd", 0.6877, 0.4379, 0.8319], ["O", 0.3974, 0.5803, 0.4799], ["O", 0.2101, 0.5105, 0.1099], ["O", 0.0832, 0.8872, 0.4926], ["Nd", 0.7554, 0.2895, 0.3401], ["O", 0.0794, 0.6805, 0.1372], ["Nd", 0.603, 0.6786, 0.1787], ["Nd", 0.7272, 0.9611, 0.2158], ["Nd", 0.9152, 0.6801, 0.8778], ["O", 0.3732, 0.3315, 0.6065], ["P", 0.2704, 0.5699, 0.4609], ["O", 0.7662, 0.4693, 0.2134], ["O", 0.0645, 0.0686, 0.9509], ["O", 0.1315, 0.972, 0.7125], ["O", 0.7019, 0.2611, 0.71], ["O", 0.608, 0.533, 0.6104], ["P", 0.3753, 0.7097, 0.8718], ["Nd", 0.623, 0.8354, 0.8378], ["O", 0.7561, 0.7659, 0.2652], ["P", 0.9849, 0.8271, 0.4368], ["Nd", 0.1009, 0.3451, 0.3013], ["Nd", 0.5282, 0.1523, 0.7836], ["O", 0.6017, 0.4196, 0.4193], ["O", 0.45, 0.9846, 0.8843], ["O", 0.9732, 0.6953, 0.4647], ["Nd", 0.0594, 0.9033, 0.0947], ["Nd", 0.9534, 0.9984, 0.7986], ["O", 0.0126, 0.838, 0.915], ["Nd", 0.9717, 0.0723, 0.3444], ["O", 0.4492, 0.7908, 0.2513], ["O", 0.1348, 0.2726, 0.0737], ["Nd", 0.036, 0.4596, 0.6073], ["O", 0.5441, 0.1069, 0.5682], ["O", 0.0679, 0.5597, 0.9482], ["O", 0.8811, 0.3611, 0.7019], ["O", 0.6641, 0.0188, 0.7706], ["P", 0.2212, 0.1835, 0.1292], ["Nd", 0.2218, 0.0618, 0.5406], ["O", 0.9355, 0.2525, 0.2535], ["O", 0.8765, 0.8874, 0.4873], ["O", 0.2846, 0.3562, 0.8106], ["O", 0.4652, 0.7116, 0.7668], ["O", 0.2162, 0.5703, 0.5922], ["P", 0.6066, 0.2142, 0.0902], ["O", 0.1553, 0.0847, 0.199], ["O", 0.1641, 0.2879, 0.6447], ["Nd", 0.9003, 0.6133, 0.2875], ["Nd", 0.4298, 0.3691, 0.3257], ["O", 0.9904, 0.4594, 0.4174], ["O", 0.7726, 0.5352, 0.4644], ["O", 0.9909, 0.635, 0.6947], ["O", 0.2876, 0.2635, 0.2132], ["O", 0.3313, 0.5822, 0.8842], ["O", 0.6265, 0.8526, 0.0572], ["O", 0.3848, 0.1135, 0.4227], ["O", 0.5166, 0.305, 0.1326], ["Nd", 0.9416, 0.2146, 0.0457], ["O", 0.7223, 0.2318, 0.1447], ["Nd", 0.2465, 0.0003, 0.8779], ["Nd", 0.4428, 0.9448, 0.0898], ["O", 0.006, 0.4788, 0.1578], ["Nd", 0.793, 0.7015, 0.6097], ["O", 0.7806, 0.0922, 0.3825], ["Nd", 0.2951, 0.6902, 0.178], ["O", 0.5648, 0.2083, 0.3616], ["O", 0.8992, 0.0299, 0.1434], ["O", 0.1021, 0.1743, 0.4309], ["P", 0.6423, 0.532, 0.4741], ["O", 0.5033, 0.4065, 0.844], ["O", 0.8325, 0.415, 0.992], ["P", 0.512, 0.1038, 0.4348], ["O", 0.5967, 0.6408, 0.4034], ["O", 0.8293, 0.8484, 0.7492], ["O", 0.6191, 0.2254, 0.9531], ["O", 0.9948, 0.8531, 0.2999], ["O", 0.8269, 0.624, 0.0704], ["O", 0.8722, 0.1446, 0.6324], ["O", 0.2759, 0.7916, 0.8359], ["Nd", 0.4147, 0.5092, 0.6971], ["O", 0.3086, 0.1389, 0.0346], ["O", 0.5714, 0.088, 0.1339], ["Nd", 0.162, 0.774, 0.6625], ["O", 0.3133, 0.1505, 0.7258], ["O", 0.4244, 0.5249, 0.1825], ["O", 0.3104, 0.8632, 0.5583], ["P", 0.0898, 0.5558, 0.0807], ["O", 0.6507, 0.5188, 0.0332], ["O", 0.2537, 0.8807, 0.076], ["P", 0.2804, 0.2841, 0.6981], ["O", 0.8606, 0.1879, 0.8489]]}, "run_times": ["r²SCAN and HSE06 on the channel's crystal in our DFT code (4 atoms): 11 s on 16 vCPUs (Intel Xeon).", "melt, quench and vibrations of the glass with PET-MAD, 6 runs (101 atoms): 1,680 to 4,231 s each on 4 vCPUs (AMD EPYC).", "r²SCAN relaxation of the glass in our DFT code, 6 runs (101 atoms): 338 to 724 s each on 16 vCPUs (Intel Xeon).", "levels of the glass in our DFT code, once with HSE06 and twice with dielectric-dependent PBE0, 6 runs (101 atoms): 313 to 523 s each on 16 vCPUs (Intel Xeon).", "melt and quench of the insulator on the channel with PET-MAD, 10 runs (278 atoms): 534 to 1,595 s each on 16 vCPUs (AMD EPYC, Intel Xeon).", "r²SCAN relaxation of the stack in our DFT code, 10 runs (368 atoms): 575 to 1,674 s each on 16 vCPUs (Intel Xeon)."]}